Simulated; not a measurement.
{"formula": "Na2Ga2GeSe6", "space_group": "Fdd2", "property": "infrared spectrum", "method": {"name": "r²SCAN+rVV10, from the harmonic vibrations at Γ and the Born charges, with the response to a field in r²SCAN", "program": "dft", "known_error": "In our tests of r²SCAN on 200 measured infrared and Raman lines of 41 crystals, half of the frequencies were within 1.6% and nine in ten within 7%, soft ones worst, but no intensity was compared with a measurement."}, "notes": ["By symmetry, the optical modes are 16A2, seen in Raman spectra alone; and 15A1 + 16B1 + 16B2, seen in both Raman and infrared spectra.", "Only a few kinds of bond are examined in naming a mode's motion, so it may also stretch others.", "The lines are at their harmonic, transverse frequencies. Stability away from Γ wasn't calculated. Intensities are areas, averaged over directions and for a mole of the formula as it's written. A relative one has the largest as 100, and is null where symmetry forbids the line. Brackets give the direction of the field that is absorbed. Only the main shares of the kinetic energy are given.", "The remaining notes are on the crystal's structure and ground state.", "The gap in r²SCAN+rVV10 is typically 20 to 30% too narrow, by our tests."], "values": {"infrared_active_lines": 47, "strongest_line_cm-1": 219, "its_intensity_km_per_mol": 283, "total_intensity_km_per_mol": 1917, "highest_polar_longitudinal_frequency_cm-1": 304, "lines": [{"frequency_cm-1": 30, "symmetry": "A2", "relative_intensity": null, "raman_active": true, "kinetic_energy": "Se 62%, Na 28%"}, {"frequency_cm-1": 34, "symmetry": "B1 (∥ a)", "relative_intensity": 0, "raman_active": true, "kinetic_energy": "Se 55%, Na 26%, Ga 17%"}, {"frequency_cm-1": 39, "symmetry": "A1 (∥ c)", "relative_intensity": 0, "raman_active": true, "kinetic_energy": "Se 65%, Ga 23%"}, {"frequency_cm-1": 42, "symmetry": "B2 (∥ b)", "relative_intensity": 6, "raman_active": true, "kinetic_energy": "Se 49%, Na 35%"}, {"frequency_cm-1": 50, "symmetry": "B2 (∥ b)", "relative_intensity": 1, "raman_active": true, "kinetic_energy": "Se 71%, Ga 17%"}, {"frequency_cm-1": 52, "symmetry": "A2", "relative_intensity": null, "raman_active": true, "kinetic_energy": "Se 54%, Na 37%"}, {"frequency_cm-1": 56, "symmetry": "A1 (∥ c)", "relative_intensity": 2, "raman_active": true, "kinetic_energy": "Na 56%, Se 39%"}, {"frequency_cm-1": 60, "symmetry": "B1 (∥ a)", "relative_intensity": 1, "raman_active": true, "kinetic_energy": "Se 52%, Na 25%, Ga 21%"}, {"frequency_cm-1": 68, "symmetry": "B2 (∥ b)", "relative_intensity": 1, "raman_active": true, "kinetic_energy": "Se 48%, Na 27%, Ga 17%"}, {"frequency_cm-1": 68, "symmetry": "B1 (∥ a)", "relative_intensity": 0, "raman_active": true, "kinetic_energy": "Se 66%, Ga 16%, Na 16%"}, {"frequency_cm-1": 70, "symmetry": "A2", "relative_intensity": null, "raman_active": true, "kinetic_energy": "Se 63%, Ga 27%"}, {"frequency_cm-1": 70, "symmetry": "A1 (∥ c)", "relative_intensity": 0, "raman_active": true, "kinetic_energy": "Se 64%, Ga 26%"}, {"frequency_cm-1": 76, "symmetry": "A2", "relative_intensity": null, "raman_active": true, "kinetic_energy": "Se 54%, Ga 30%"}, {"frequency_cm-1": 79, "symmetry": "B2 (∥ b)", "relative_intensity": 0, "raman_active": true, "kinetic_energy": "Se 66%"}, {"frequency_cm-1": 80, "symmetry": "B1 (∥ a)", "relative_intensity": 1, "raman_active": true, "kinetic_energy": "Se 73%, Ga 15%"}, {"frequency_cm-1": 83, "symmetry": "A1 (∥ c)", "relative_intensity": 0, "raman_active": true, "kinetic_energy": "Se 72%, Na 17%"}, {"frequency_cm-1": 84, "symmetry": "A2", "relative_intensity": null, "raman_active": true, "kinetic_energy": "Se 76%"}, {"frequency_cm-1": 87, "symmetry": "B1 (∥ a)", "relative_intensity": 3, "raman_active": true, "kinetic_energy": "Se 69%, Ga 22%"}, {"frequency_cm-1": 92, "symmetry": "B2 (∥ b)", "relative_intensity": 4, "raman_active": true, "kinetic_energy": "Se 79%"}, {"frequency_cm-1": 92, "symmetry": "A1 (∥ c)", "relative_intensity": 0, "raman_active": true, "kinetic_energy": "Se 56%, Ga 33%"}, {"frequency_cm-1": 98, "symmetry": "A2", "relative_intensity": null, "raman_active": true, "kinetic_energy": "Se 61%, Na 18%, Ga 15%"}, {"frequency_cm-1": 100, "symmetry": "B2 (∥ b)", "relative_intensity": 6, "raman_active": true, "kinetic_energy": "Se 59%, Na 21%"}, {"frequency_cm-1": 103, "symmetry": "B1 (∥ a)", "relative_intensity": 5, "raman_active": true, "kinetic_energy": "Se 46%, Na 34%"}, {"frequency_cm-1": 107, "symmetry": "B1 (∥ a)", "relative_intensity": 0, "raman_active": true, "kinetic_energy": "Se 71%, Ge 15%"}, {"frequency_cm-1": 107, "symmetry": "A1 (∥ c)", "relative_intensity": 2, "raman_active": true, "kinetic_energy": "Se 62%, Na 18%"}, {"frequency_cm-1": 113, "symmetry": "B1 (∥ a)", "relative_intensity": 3, "raman_active": true, "kinetic_energy": "Se 57%, Na 25%, Ge 17%"}, {"frequency_cm-1": 120, "symmetry": "B2 (∥ b)", "relative_intensity": 17, "raman_active": true, "kinetic_energy": "Se 60%, Na 17%"}, {"frequency_cm-1": 120, "symmetry": "A1 (∥ c)", "relative_intensity": 3, "raman_active": true, "kinetic_energy": "Se 67%, Na 23%"}, {"frequency_cm-1": 123, "symmetry": "A2", "relative_intensity": null, "raman_active": true, "kinetic_energy": "Se 57%, Na 34%"}, {"frequency_cm-1": 133, "symmetry": "A2", "relative_intensity": null, "raman_active": true, "kinetic_energy": "Se 68%, Ga 24%"}, {"frequency_cm-1": 138, "symmetry": "B2 (∥ b)", "relative_intensity": 36, "raman_active": true, "kinetic_energy": "Se 49%, Na 23%, Ga 21%"}, {"frequency_cm-1": 160, "symmetry": "A1 (∥ c)", "relative_intensity": 25, "raman_active": true, "kinetic_energy": "Na 76%, Se 18%"}, {"frequency_cm-1": 164, "symmetry": "A2", "relative_intensity": null, "raman_active": true, "kinetic_energy": "Na 75%, Se 24%"}, {"frequency_cm-1": 165, "symmetry": "B1 (∥ a)", "relative_intensity": 23, "raman_active": true, "kinetic_energy": "Se 50%, Na 48%"}, {"frequency_cm-1": 175, "symmetry": "B2 (∥ b)", "relative_intensity": 19, "raman_active": true, "kinetic_energy": "Na 62%, Se 32%"}, {"frequency_cm-1": 179, "symmetry": "B2 (∥ b)", "relative_intensity": 0, "raman_active": true, "kinetic_energy": "Na 69%, Se 22%"}, {"frequency_cm-1": 180, "symmetry": "B1 (∥ a)", "relative_intensity": 20, "raman_active": true, "kinetic_energy": "Na 81%, Se 15%"}, {"frequency_cm-1": 183, "symmetry": "A1 (∥ c)", "relative_intensity": 29, "raman_active": true, "kinetic_energy": "Na 51%, Se 48%"}, {"frequency_cm-1": 185, "symmetry": "A1 (∥ c)", "relative_intensity": 9, "raman_active": true, "kinetic_energy": "Se 74%, Na 24%"}, {"frequency_cm-1": 187, "symmetry": "A2", "relative_intensity": null, "raman_active": true, "kinetic_energy": "Na 73%, Se 27%"}, {"frequency_cm-1": 190, "symmetry": "B1 (∥ a)", "relative_intensity": 4, "raman_active": true, "kinetic_energy": "Se 74%, Na 20%"}, {"frequency_cm-1": 191, "symmetry": "B2 (∥ b)", "relative_intensity": 2, "raman_active": true, "kinetic_energy": "Se 87%", "motion": "stretches Ga–Se"}, {"frequency_cm-1": 199, "symmetry": "A2", "relative_intensity": null, "raman_active": true, "kinetic_energy": "Se 96%"}, {"frequency_cm-1": 207, "symmetry": "A2", "relative_intensity": null, "raman_active": true, "kinetic_energy": "Se 92%"}, {"frequency_cm-1": 210, "symmetry": "A1 (∥ c)", "relative_intensity": 8, "raman_active": true, "kinetic_energy": "Se 82%"}, {"frequency_cm-1": 219, "symmetry": "B2 (∥ b)", "relative_intensity": 100, "raman_active": true, "kinetic_energy": "Se 54%, Ga 45%", "motion": "stretches Ga–Se"}, {"frequency_cm-1": 223, "symmetry": "A1 (∥ c)", "relative_intensity": 17, "raman_active": true, "kinetic_energy": "Se 67%, Ga 32%", "motion": "stretches Ga–Se"}, {"frequency_cm-1": 225, "symmetry": "B1 (∥ a)", "relative_intensity": 62, "raman_active": true, "kinetic_energy": "Se 54%, Ga 44%", "motion": "stretches Ga–Se"}, {"frequency_cm-1": 233, "symmetry": "A2", "relative_intensity": null, "raman_active": true, "kinetic_energy": "Ga 53%, Se 47%", "motion": "stretches Ga–Se"}, {"frequency_cm-1": 243, "symmetry": "B1 (∥ a)", "relative_intensity": 46, "raman_active": true, "kinetic_energy": "Ga 54%, Se 45%", "motion": "stretches Ga–Se"}, {"frequency_cm-1": 243, "symmetry": "B2 (∥ b)", "relative_intensity": 4, "raman_active": true, "kinetic_energy": "Ga 54%, Se 45%", "motion": "stretches Ga–Se"}, {"frequency_cm-1": 245, "symmetry": "A1 (∥ c)", "relative_intensity": 23, "raman_active": true, "kinetic_energy": "Se 49%, Ga 48%", "motion": "stretches Ga–Se"}, {"frequency_cm-1": 247, "symmetry": "A2", "relative_intensity": null, "raman_active": true, "kinetic_energy": "Se 49%, Ga 47%", "motion": "stretches Ga–Se"}, {"frequency_cm-1": 262, "symmetry": "B2 (∥ b)", "relative_intensity": 21, "raman_active": true, "kinetic_energy": "Ga 50%, Se 39%", "motion": "stretches Ga–Se"}, {"frequency_cm-1": 265, "symmetry": "A2", "relative_intensity": null, "raman_active": true, "kinetic_energy": "Ga 63%, Se 35%", "motion": "stretches Ga–Se"}, {"frequency_cm-1": 271, "symmetry": "A1 (∥ c)", "relative_intensity": 0, "raman_active": true, "kinetic_energy": "Ga 52%, Se 37%", "motion": "stretches Ga–Se"}, {"frequency_cm-1": 276, "symmetry": "B1 (∥ a)", "relative_intensity": 6, "raman_active": true, "kinetic_energy": "Ga 53%, Se 38%", "motion": "stretches Ga–Se"}, {"frequency_cm-1": 278, "symmetry": "B2 (∥ b)", "relative_intensity": 24, "raman_active": true, "kinetic_energy": "Ge 51%, Se 39%", "motion": "stretches Ge–Se"}, {"frequency_cm-1": 282, "symmetry": "B1 (∥ a)", "relative_intensity": 63, "raman_active": true, "kinetic_energy": "Ge 50%, Se 35%, Ga 15%", "motion": "stretches Ge–Se"}, {"frequency_cm-1": 284, "symmetry": "A1 (∥ c)", "relative_intensity": 58, "raman_active": true, "kinetic_energy": "Ge 45%, Se 36%, Ga 19%", "motion": "stretches Ge–Se"}, {"frequency_cm-1": 296, "symmetry": "A2", "relative_intensity": null, "raman_active": true, "kinetic_energy": "Ge 54%, Se 37%", "motion": "stretches Ge–Se"}, {"frequency_cm-1": 298, "symmetry": "B1 (∥ a)", "relative_intensity": 7, "raman_active": true, "kinetic_energy": "Ge 61%, Se 36%", "motion": "stretches Ge–Se"}, {"frequency_cm-1": 298, "symmetry": "B2 (∥ b)", "relative_intensity": 13, "raman_active": true, "kinetic_energy": "Ge 58%, Se 35%", "motion": "stretches Ge–Se"}]}, "structure": {"cell": {"a": 13.199, "b": 23.62, "c": 7.531}, "sites": [["Na", "16b", 0.084, 0.2042, 0], ["Ga", "16b", 0.1112, 0.1164, 0.538], ["Ge", "8a", 0, 0, 0.2481], ["Se", "16b", 0.0459, 0.4223, 0.5705], ["Se", "16b", 0.0621, 0.3594, 0.0773], ["Se", "16b", 0.1078, 0.2716, 0.6759]], "relaxed_in": "r²SCAN+rVV10", "starting_structure": "a calculated one from the Materials Cloud three-dimensional crystals database, as copied in the data set Massive Atomic Diversity"}, "ground_state": {"method": "r²SCAN+rVV10", "program": "dft", "energy_above_hull_meV_per_atom": 0, "magnetic_order": "none"}, "notes_on_the_results": {"notes": ["The Born charges, as means over directions and each element's atoms, are 1.25 for Na, 2.43 for Ga, 2.56 for Ge and −1.65 for Se. A line's dipole needn't follow from the mean Born charges, since their principal values run from 1.67 to 3.17 for Ga, from 2.02 to 3.08 for Ge and from −2.68 to −0.91 for Se."]}, "run_times": {"this_property": ["r²SCAN+rVV10 finite-difference Γ-point phonons with their ground state (22 atoms, 24 k-points): 6.2 min on 16 vCPUs (Intel Xeon).", "r²SCAN DFPT permittivity and Born charges with their ground state (22 atoms, 24 k-points, further k-points of its own for the field's response): 82 s on 16 vCPUs (Intel Xeon).", "Together these used 2.0 vCPU-hours."]}}